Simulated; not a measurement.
{"formula": "BaCa14Mg", "space_group": "Amm2", "property": "surface energy and work function", "of": {"face": "(0 1 1)", "terminations": ["4 Ca, with BaCa3 at 1.13 Å beneath it as cut", "Ca3Mg, with 4 Ca at 1.11 Å beneath it as cut"]}, "method": {"name": "r²SCAN on a slab", "program": "dft", "known_error": "In our r²SCAN tests on four faces of Fe and Ni, work functions were 0.25 to 1.0 eV too low, and Fe's mean surface energy matched measurement; other magnets' are untested."}, "notes": ["The slab was started in the crystal's magnetic order, and no other was tried at the face.", "The surface stress is rough: in our test on one face of a metal, it went from 0.8 to 1.9 N/m with the mesh and the thickness.", "The cut breaks 18.8 Ca–Ca (3.84 to 4.00 Å), 3.0 Ca–Mg (3.85 to 3.89 Å), 1.0 Ba–Ca (3.90 Å) and 1.0 Ba–Mg (3.92 Å) bonds per nm², for the two new faces together.", "The slab's two sides differ, so its energy and stress are their means, and any pair of numbers is in the order of the terminations.", "The slab is bare and stoichiometric. A learned potential (PET-OMat) chose its cut and starting positions, from which r²SCAN relaxed it, with its middle held. A reconstruction may have been missed, and no other thickness was tried."], "caution": "The crystal's structure or ground state is in some doubt; see the notes after the results.", "structure": {"cell": {"a": 12.859, "b": 7.838, "c": 13.645}, "sites": [["Ba", "2a", 0, 0, 0], ["Ca", "2b", 0.5, 0, 0.0047], ["Ca", "2b", 0.5, 0, 0.5032], ["Ca", "4c", 0.2393, 0, 0.3407], ["Ca", "4c", 0.2576, 0, 0.8363], ["Ca", "4d", 0, 0.2447, 0.7515], ["Ca", "4e", 0.5, 0.2471, 0.2532], ["Ca", "8f", 0.2484, 0.2458, 0.5879], ["Mg", "2a", 0, 0, 0.5064]], "relaxed_in": "r²SCAN", "starting_structure": "a calculated one from the Alexandria database", "slab": {"atoms": 32, "thickness_A": 13.6, "surface_cell": {"a": 7.87, "b": 12.86, "gamma": 90.0}}}, "values": {"mean_surface_energy_J_per_m2": 0.5, "work_function_eV": [2.89, 2.89], "mean_tensile_surface_stress_averaged_over_directions_N_per_m": 0.0, "outer_atoms_move_out_from_slab_middle_A": [{"Ca": {"least": -0.14, "greatest": -0.03}}, {"Ca": -0.09, "Mg": -0.52}]}, "ground_state": {"method": "r²SCAN", "program": "dft", "energy_above_hull_meV_per_atom": 26, "magnetic_order": "ferromagnetic"}, "notes_on_the_results": {"notes": ["Another cut of this face gives 0.48 J/m², as the mean of its two sides.", "The remaining notes are on the crystal's structure and ground state.", "DFT often gives a metal weak moments that the real one lacks, so this one's may not be real."]}, "run_times": {"this_property": ["The learned potential PET-OMat, first guess at the structure, which DFT may not use (16 atoms): 9 s on 4 vCPUs (Intel Xeon).", "The learned potential PET-OMat, screening and relaxations of candidate slabs, 3 runs (at most 96 atoms): from 33 s (1 face) to 4.3 min (12 faces) on 16 vCPUs, summing to 5.7 min.", "r²SCAN relaxation in a fixed cell, 7 runs (spin-polarised, cell with vacuum): from 1.8 min (16 atoms, 25 k-points, 4 steps) to 16 min (32 atoms, 15 k-points, 5 steps) on 16 vCPUs, summing to 46 min.", "r²SCAN single point, 9 runs (spin-polarised): from 1.8 min (16 atoms, 49 k-points, cell with vacuum) to 21 min (32 atoms, 35 k-points, cell with vacuum) on 16 vCPUs, summing to 56 min.", "Together these used 29 vCPU-hours.", "These runs were for 6 cuts of its faces together."]}}